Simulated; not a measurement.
{"series": "ZrO2 with n Al on cation sites, n Ga on cation sites and n anion vacancies, in a cell of 32 formula units, stress-free", "what_changes": "the number n", "about": "These values are gathered from the members' own records, and the series may have further members that aren't given here. A pair of members is compared in the methods that have both. The methods disagree on it if two put it in opposite orders, each by more than any stated margin, and it's otherwise too close to tell if one is within that margin. Signs are counted likewise. A percentage is null where the mean size is within the margin. Agreement between methods doesn't show that they're right.", "quantities": [{"quantity": "the monoclinic (P2₁/c) phase's energy over the polar phase's, in meV per formula unit", "methods_and_checks": ["DFT, from structures that the learned potential PET-MAD proposed. Each semilocal functional has its own relaxations, and any other method is a single point on those of r²SCAN+rVV10. The nearest checks against measurements follow, for r²SCAN+rVV10. The tetragonal phase's energy over the monoclinic's at 0 K, against the heats of that change in hot HfO2 and ZrO2: 28% too high on 2 values (mark 30%); the change is 98% off. This missed our marks. Whether the dopants with which one lab found a high remanent polarisation (Y, La, Sr, Ba, Nd, Sm and Er) favour polar over monoclinic HfO2, at 6.25%, more than those with a low one (Al, Ga, In, Mg, Co and Ni): 42 of 42 pairs go the right way. This met our marks. The order within either group wasn't tested. Which way HfO2's phases move with more Y, Sr, Ba, Mg or Ce, against experiment: 5 of 6 go the right way. This met our marks. The wrong one is Mg's."], "members": [{"member": "n = 0 (Zr32O64)", "r²SCAN+rVV10": -34.2, "r²SCAN": -50.4, "PBEsol": -52.7, "LDA": -39.5, "HSE06": -62.7, "RPA@r²SCAN": -39.3}, {"member": "n = 1 (Zr30AlGaO63)", "r²SCAN+rVV10": -30.7, "r²SCAN": -46.8, "PBEsol": -49.2, "LDA": -34.9, "HSE06": -61.6}, {"member": "n = 2 (Zr28Al2Ga2O62)", "note": "Its own record lists a doubt. The cell that is listed as the polar phase is strongly distorted, and lies 32% of the way to the tetragonal phase.", "r²SCAN": -41.4, "PBEsol": -45.3, "LDA": -34.8, "HSE06": -53.3}]}, {"quantity": "the tetragonal (P4₂/nmc) phase's energy over the polar phase's, in meV per formula unit", "methods_and_checks": ["DFT, from structures that the learned potential PET-MAD proposed. Each semilocal functional has its own relaxations, and any other method is a single point on those of r²SCAN+rVV10. The nearest checks against measurements follow, for r²SCAN+rVV10. The tetragonal phase's energy over the monoclinic's at 0 K, against the heats of that change in hot HfO2 and ZrO2: 28% too high on 2 values (mark 30%); the change is 98% off. This missed our marks. Whether the dopants with which one lab found a high remanent polarisation (Y, La, Sr, Ba, Nd, Sm and Er) favour polar over monoclinic HfO2, at 6.25%, more than those with a low one (Al, Ga, In, Mg, Co and Ni): 42 of 42 pairs go the right way. This met our marks. The order within either group wasn't tested. Which way HfO2's phases move with more Y, Sr, Ba, Mg or Ce, against experiment: 5 of 6 go the right way. This met our marks. The wrong one is Mg's."], "members": [{"member": "n = 0 (Zr32O64)", "r²SCAN+rVV10": 26.8, "r²SCAN": 30.4, "PBEsol": 26.0, "LDA": 10.1, "HSE06": 31.7, "RPA@r²SCAN": 24.3}, {"member": "n = 1 (Zr30AlGaO63)", "r²SCAN+rVV10": -6.2, "r²SCAN": -2.3, "PBEsol": -5.1, "LDA": -20.0, "HSE06": -0.7}, {"member": "n = 2 (Zr28Al2Ga2O62)", "note": "Its own record lists a doubt. The cell that is listed as the polar phase is strongly distorted, and lies 32% of the way to the tetragonal phase. The cell that is listed as tetragonal is so only on average. It has distorted with the cell's own period, and only 62% of the Hf and Zr that could have eight bonds keep them. An undistorted tetragonal phase would lie higher.", "r²SCAN": -20.3, "PBEsol": -23.9, "LDA": -37.3, "HSE06": -18.2}]}, {"quantity": "the polar phase's gap, in eV", "methods_and_checks": ["DFT, from structures that the learned potential PET-MAD proposed. Each semilocal functional has its own relaxations, and any other method is a single point on those of r²SCAN+rVV10. The gap counts a defect's level. The nearest checks against measurements follow. The HSE06 gap, against a film of Hf0.5Zr0.5O2: 6% too high on 1 value (mark 10%). This met our marks."], "members": [{"member": "n = 0 (Zr32O64)", "r²SCAN+rVV10": 4.4, "r²SCAN": 4.4, "PBEsol": 3.87, "LDA": 3.9, "HSE06": 5.52, "G₀W₀@r²SCAN": 5.76}, {"member": "n = 1 (Zr30AlGaO63)", "r²SCAN+rVV10": 4.02, "r²SCAN": 4.04, "PBEsol": 3.57, "LDA": 3.59, "HSE06": 5.14}, {"member": "n = 2 (Zr28Al2Ga2O62)", "note": "Its own record lists a doubt. The cell that is listed as the polar phase is strongly distorted, and lies 32% of the way to the tetragonal phase.", "r²SCAN+rVV10": 4.32, "r²SCAN": 4.33, "PBEsol": 3.8, "LDA": 3.8, "HSE06": 5.44}], "agreement": {"margin": 0.03, "all methods": {"on_each_member's_sign": {"agree": 3, "disagree": 0}, "on_each_pair's_order": {"agree": 3, "disagree": 0}}, "r²SCAN against r²SCAN+rVV10": {"on_each_member's_sign": {"agree": 3, "disagree": 0}, "on_each_pair's_order": {"agree": 3, "disagree": 0}, "mean_difference": 0.01, "mean_absolute_difference_as_percent_of_the_mean_size": 0.2, "mean_absolute_difference_in_changes_between_members_as_percent_of_their_mean_size": 5.3}, "PBEsol against r²SCAN+rVV10": {"on_each_member's_sign": {"agree": 3, "disagree": 0}, "on_each_pair's_order": {"agree": 3, "disagree": 0}, "mean_difference": -0.5, "mean_absolute_difference_as_percent_of_the_mean_size": 11.8, "mean_absolute_difference_in_changes_between_members_as_percent_of_their_mean_size": 21.1}, "LDA against r²SCAN+rVV10": {"on_each_member's_sign": {"agree": 3, "disagree": 0}, "on_each_pair's_order": {"agree": 3, "disagree": 0}, "mean_difference": -0.483, "mean_absolute_difference_as_percent_of_the_mean_size": 11.4, "mean_absolute_difference_in_changes_between_members_as_percent_of_their_mean_size": 23.7}, "HSE06 against r²SCAN+rVV10": {"on_each_member's_sign": {"agree": 3, "disagree": 0}, "on_each_pair's_order": {"agree": 3, "disagree": 0}, "mean_difference": 1.12, "mean_absolute_difference_as_percent_of_the_mean_size": 26.4, "mean_absolute_difference_in_changes_between_members_as_percent_of_their_mean_size": 0.0}}}, {"quantity": "the barrier to uniform reversal across the cation planes, in meV per formula unit", "methods_and_checks": ["DFT, from structures that the learned potential PET-MAD proposed. Each semilocal functional has its own relaxations, and any other method is a single point on those of r²SCAN+rVV10. A barrier is its top over the starting state, so it leaves out the larger climb from any lower structure on the way. Barriers have no measured values. The nearest checks against measurements follow, for r²SCAN+rVV10. The steepest slope of a uniform reversal's energy against its polarisation, on the route where it's least, against the coercive fields along c of (111) HfO2 films with Ce, Y or Zr: 7.7 times as large on 5 values (mark 50%). This missed our marks. Films switch by nuclei and moving walls."], "members": [{"member": "n = 0 (Zr32O64)", "r²SCAN+rVV10": 129.1, "r²SCAN": 142.4, "PBEsol": 134.8, "LDA": 130.7, "HSE06": 163.8, "RPA@r²SCAN": 144.0}, {"member": "n = 1 (Zr30AlGaO63)", "r²SCAN+rVV10": 122.0, "r²SCAN": 135.2, "PBEsol": 123.6, "LDA": 119.4, "HSE06": 154.0}, {"member": "n = 2 (Zr28Al2Ga2O62)", "note": "Its own record lists a doubt. The cell that is listed as the polar phase is strongly distorted, and lies 32% of the way to the tetragonal phase. On the route across the cation planes, in r²SCAN+rVV10, r²SCAN, PBEsol and LDA, an atom ends on another site than its own, as when it fills a vacancy. That hop is part of the route's energies and of the charge that it moves.", "r²SCAN": 147.9, "PBEsol": 135.0, "LDA": 132.1, "HSE06": 166.0}]}, {"quantity": "the barrier on the lowest free path found, in meV per formula unit", "methods_and_checks": ["DFT, from structures that the learned potential PET-MAD proposed. Each semilocal functional has its own relaxations, and any other method is a single point on those of r²SCAN+rVV10. A barrier is its top over the starting state, so it leaves out the larger climb from any lower structure on the way. On a free path the rows of atoms needn't reverse in step, so its barrier depends on the cell's size. The main method is r²SCAN+rVV10. The other methods have only the saddle that is highest in the main one. Barriers have no measured values. The nearest checks against measurements follow, for r²SCAN+rVV10. The steepest slope of a uniform reversal's energy against its polarisation, on the route where it's least, against the coercive fields along c of (111) HfO2 films with Ce, Y or Zr: 7.7 times as large on 5 values (mark 50%). This missed our marks. Films switch by nuclei and moving walls."], "members": [{"member": "n = 0 (Zr32O64)", "note": "Its rows are in step at its top.", "r²SCAN+rVV10": 42.2, "r²SCAN": 40.8, "PBEsol": 41.6, "LDA": 38.3, "HSE06": 40.9}, {"member": "n = 1 (Zr30AlGaO63)", "note": "Not every route had a reversed state to search towards.", "r²SCAN+rVV10": 24.8, "r²SCAN": 23.0, "PBEsol": 25.4, "LDA": 27.3, "HSE06": 22.8}, {"member": "n = 2 (Zr28Al2Ga2O62)", "note": "Not every route had a reversed state to search towards. The free path began as the route across the cation planes. Its own record lists a doubt. The cell that is listed as the polar phase is strongly distorted, and lies 32% of the way to the tetragonal phase. On the route across the cation planes, in r²SCAN+rVV10, r²SCAN, PBEsol and LDA, an atom ends on another site than its own, as when it fills a vacancy. That hop is part of the route's energies and of the charge that it moves. The free path's top lies at 2.30 eV a cell in PET-MAD and 1.92 in r²SCAN+rVV10, where an atom has moved 0.67 Å from the path. So the search is a poor guide here, and it wasn't tested that this saddle still joins the two states.", "r²SCAN": 66.0, "PBEsol": 54.6, "LDA": 48.6, "HSE06": 69.9}]}, {"quantity": "the polarisation that reverses across the cation planes, in μC/cm²", "methods_and_checks": ["DFT, from structures that the learned potential PET-MAD proposed. Each semilocal functional has its own relaxations, and any other method is a single point on those of r²SCAN+rVV10. The nearest checks against measurements follow, for r²SCAN+rVV10. The polarisation by the tetragonal route, against spontaneous ones inferred from Y-doped HfO2 films: 12% off on 3 values (mark 20%). This met our marks. That polarisation, against √3 times the remanent one of (111) HfO2 films with Ce, Y or Zr: 2.1 times as large on 5 values (mark 20%); the changes are 46% off; 2 of 2 go the right way. This missed our marks. A remanent value counts only the part of a film that is polar and switches."], "members": [{"member": "n = 0 (Zr32O64)", "r²SCAN+rVV10": 66.5, "r²SCAN": 67.8, "PBEsol": 66.2, "LDA": 66.1}, {"member": "n = 1 (Zr30AlGaO63)", "r²SCAN+rVV10": 72.5, "r²SCAN": 73.9, "PBEsol": 71.1, "LDA": 71.3}, {"member": "n = 2 (Zr28Al2Ga2O62)", "note": "Its own record lists a doubt. The cell that is listed as the polar phase is strongly distorted, and lies 32% of the way to the tetragonal phase. On the route across the cation planes, in r²SCAN+rVV10, r²SCAN, PBEsol and LDA, an atom ends on another site than its own, as when it fills a vacancy. That hop is part of the route's energies and of the charge that it moves.", "r²SCAN": 79.7, "PBEsol": 77.8, "LDA": 78.5}]}]}